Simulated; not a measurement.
{"material": "amorphous Ge₀.₆Sc₀.₄O₁.₈ on GaN", "family": "amorphous insulators on GaN and silicon carbide", "design": {"channel": "GaN", "host": "Ge", "guest": "Sc", "share": 0.4, "nitrogen": 0}, "what": "one periodic stack of amorphous Ge₀.₆Sc₀.₄O₁.₈ and GaN(0001), with two interfaces", "formula": "Ga120Sc16Ge24H18N120O81", "method": "Quenched from the melt with the learned potential PET-MAD, and partly relaxed in r²SCAN with the channel's inner planes held. The barriers use this stack's line-up, HSE06 edges for the channel, and dielectric-dependent PBE0 edges for the vibrating glass. The channel is two mirrored halves, whose backs are capped with hydrogen and face each other across a gap.", "check_against_measurements": {"summary": "Barriers for holes were compared with 18 photoemission values from three groups, mostly of simple oxides on GaN. A change of insulator within one group's values was 0.63 eV off, against 1.03 eV for predicting no change, but among the metal oxides alone it was hardly better than predicting no change. Barriers for electrons failed the same check (1.6 eV off, no better than no change), and oxynitrides, the interface's own dipole and the other properties are unchecked.", "properties": {"barrier for holes": {"bar": "missed, with an error in a change of 0.63 eV, where 0.5 was allowed and predicting no change gives 1.03", "least_change_taken_as_resolved": "0.65 eV"}}, "failed": {"barrier for electrons": "an error in a change of 1.63 eV, against a bar of 0.50 and 1.60 for predicting no change"}}, "known_limit": "Against 12 measured cases on GaN and SiC, ten of this method's conduction edges were within about 0.8 eV, as often high as low. MgO's was about 3 eV too low, and that of an oxide of Al and Ti 1.5 eV too high. So a change in the barrier for electrons between insulators was no better than predicting none.", "caveats": ["By our own rule, a cell is partly crystallised if its cations' strongest Bragg peak is over half a perfect crystal's. Glassy ones have 0.15 to 0.4 of it, and some lie between.", "The hybrid's gaps of these glasses can miss those of real films by about 2 eV either way. Silica's is 9.9 eV against a measured 8.9 (Afanas'ev and Stesmans, 2000), and MgO's barriers on GaN are 2.3 eV for holes and 0.1 for electrons, against a measured 1.2 and 2.8 (Supardan and colleagues, 2019)."], "quench_ps": 13.8, "partly_crystallised": false, "strongest_bragg_peak_of_the_cations": 0.386, "barriers_ev": {"electrons": 1.088, "holes": 1.866}, "r2scan_gap_at_one_k_point_ev": 2.355, "largest_force_left_ev_angstrom": 0.116, "structure_from_learned_potential": {"lattice_angstrom": [[9.567, 5.524, 0.0], [-9.567, 5.524, 0.0], [0.0, 0.0, 46.77]], "sites_fractional": [["Ga", 0.0011, 0.5009, 0.5995], ["Ga", 0.1734, 0.8332, 0.5991], ["Ga", 0.9952, 0.0026, 0.6019], ["Ga", 0.1655, 0.3317, 0.6], ["Ga", 0.3327, 0.6663, 0.6005], ["Ga", 0.3296, 0.163, 0.6017], ["Ga", 0.5013, 0.5005, 0.6019], ["Ga", 0.6661, 0.829, 0.5964], ["Ga", 0.5087, 0.0007, 0.6014], ["Ga", 0.6667, 0.334, 0.5988], ["Ga", 0.8358, 0.663, 0.599], ["Ga", 0.8358, 0.1693, 0.5966], ["N", 0.1695, 0.667, 0.5853], ["N", 0.3416, 0.0036, 0.5873], ["N", 0.165, 0.1638, 0.5867], ["N", 0.3345, 0.4986, 0.5875], ["N", 0.4996, 0.8333, 0.586], ["N", 0.4954, 0.3314, 0.5877], ["N", 0.6676, 0.661, 0.5853], ["N", 0.8312, 0.9994, 0.585], ["N", 0.6672, 0.1669, 0.5853], ["N", 0.8331, 0.498, 0.5851], ["N", 0.0029, 0.8365, 0.5881], ["N", 0.0036, 0.3361, 0.5852], ["Ga", 0.1673, 0.6666, 0.5442], ["Ga", 0.3353, 0.0014, 0.5451], ["Ga", 0.1665, 0.166, 0.545], ["Ga", 0.3338, 0.4999, 0.5452], ["Ga", 0.4992, 0.8337, 0.5444], ["Ga", 0.4988, 0.3331, 0.5452], ["Ga", 0.6663, 0.6647, 0.544], ["Ga", 0.8337, 0.0, 0.5437], ["Ga", 0.666, 0.1663, 0.544], ["Ga", 0.8334, 0.4996, 0.544], ["Ga", 0.0005, 0.8343, 0.5452], ["Ga", 0.0013, 0.3345, 0.5439], ["N", 0.0, 0.5, 0.5307], ["N", 0.1667, 0.8333, 0.5307], ["N", 0.0, 0.0, 0.5307], ["N", 0.1667, 0.3333, 0.5307], ["N", 0.3333, 0.6667, 0.5307], ["N", 0.3333, 0.1667, 0.5307], ["N", 0.5, 0.5, 0.5307], ["N", 0.6667, 0.8333, 0.5307], ["N", 0.5, 0.0, 0.5307], ["N", 0.6667, 0.3333, 0.5307], ["N", 0.8333, 0.6667, 0.5307], ["N", 0.8333, 0.1667, 0.5307], ["Ga", 0.0, 0.5, 0.4888], ["Ga", 0.1667, 0.8333, 0.4888], ["Ga", 0.0, 0.0, 0.4888], ["Ga", 0.1667, 0.3333, 0.4888], ["Ga", 0.3333, 0.6667, 0.4888], ["Ga", 0.3333, 0.1667, 0.4888], ["Ga", 0.5, 0.5, 0.4888], ["Ga", 0.6667, 0.8333, 0.4888], ["Ga", 0.5, 0.0, 0.4888], ["Ga", 0.6667, 0.3333, 0.4888], ["Ga", 0.8333, 0.6667, 0.4888], ["Ga", 0.8333, 0.1667, 0.4888], ["N", 0.1667, 0.6667, 0.4752], ["N", 0.3333, 1.0, 0.4752], ["N", 0.1667, 0.1667, 0.4752], ["N", 0.3333, 0.5, 0.4752], ["N", 0.5, 0.8333, 0.4752], ["N", 0.5, 0.3333, 0.4752], ["N", 0.6667, 0.6667, 0.4752], ["N", 0.8333, 1.0, 0.4752], ["N", 0.6667, 0.1667, 0.4752], ["N", 0.8333, 0.5, 0.4752], ["N", 0.0, 0.8333, 0.4752], ["N", 1.0, 0.3333, 0.4752], ["Ga", 0.1667, 0.6667, 0.4333], ["Ga", 0.3333, 1.0, 0.4333], ["Ga", 0.1667, 0.1667, 0.4333], ["Ga", 0.3333, 0.5, 0.4333], ["Ga", 0.5, 0.8333, 0.4333], ["Ga", 0.5, 0.3333, 0.4333], ["Ga", 0.6667, 0.6667, 0.4333], ["Ga", 0.8333, 1.0, 0.4333], ["Ga", 0.6667, 0.1667, 0.4333], ["Ga", 0.8333, 0.5, 0.4333], ["Ga", 0.0, 0.8333, 0.4333], ["Ga", 1.0, 0.3333, 0.4333], ["N", 0.0, 0.5, 0.4196], ["N", 0.1667, 0.8333, 0.4196], ["N", 0.0, 0.0, 0.4196], ["N", 0.1667, 0.3333, 0.4196], ["N", 0.3333, 0.6667, 0.4196], ["N", 0.3333, 0.1667, 0.4196], ["N", 0.5, 0.5, 0.4196], ["N", 0.6667, 0.8333, 0.4196], ["N", 0.5, 0.0, 0.4196], ["N", 0.6667, 0.3333, 0.4196], ["N", 0.8333, 0.6667, 0.4196], ["N", 0.8333, 0.1667, 0.4196], ["Ga", 0.0, 0.5, 0.3778], ["Ga", 0.1667, 0.8333, 0.3778], ["Ga", 0.0, 0.0, 0.3778], ["Ga", 0.1667, 0.3333, 0.3778], ["Ga", 0.3333, 0.6667, 0.3778], ["Ga", 0.3333, 0.1667, 0.3778], ["Ga", 0.5, 0.5, 0.3778], ["Ga", 0.6667, 0.8333, 0.3778], ["Ga", 0.5, 0.0, 0.3778], ["Ga", 0.6667, 0.3333, 0.3778], ["Ga", 0.8333, 0.6667, 0.3778], ["Ga", 0.8333, 0.1667, 0.3778], ["N", 0.1667, 0.6667, 0.3641], ["N", 0.3333, 1.0, 0.3641], ["N", 0.1667, 0.1667, 0.3641], ["N", 0.3333, 0.5, 0.3641], ["N", 0.5, 0.8333, 0.3641], ["N", 0.5, 0.3333, 0.3641], ["N", 0.6667, 0.6667, 0.3641], ["N", 0.8333, 1.0, 0.3641], ["N", 0.6667, 0.1667, 0.3641], ["N", 0.8333, 0.5, 0.3641], ["N", 0.0, 0.8333, 0.3641], ["N", 1.0, 0.3333, 0.3641], ["H", 0.3333, 1.0, 0.3423], ["H", 0.1667, 0.1667, 0.3423], ["H", 0.3333, 0.5, 0.3423], ["H", 0.5, 0.8333, 0.3423], ["H", 0.6667, 0.6667, 0.3423], ["H", 0.6667, 0.1667, 0.3423], ["H", 0.8333, 0.5, 0.3423], ["H", 0.0, 0.8333, 0.3423], ["H", 1.0, 0.3333, 0.3423], ["Ga", 0.0011, 0.4958, 0.0021], ["Ga", 0.1697, 0.8297, 0.9995], ["Ga", 0.003, 0.9989, 0.999], ["Ga", 0.1739, 0.3307, 0.9988], ["Ga", 0.3349, 0.6606, 0.9996], ["Ga", 0.337, 0.1657, 0.0018], ["Ga", 0.5059, 0.504, 0.9981], ["Ga", 0.6718, 0.8361, 0.0002], ["Ga", 0.501, 0.9952, 0.0008], ["Ga", 0.667, 0.3275, 0.9982], ["Ga", 0.8342, 0.6642, 0.0016], ["Ga", 0.8366, 0.1632, 0.9988], ["N", 0.1677, 0.6639, 0.0142], ["N", 0.3329, 0.9963, 0.0142], ["N", 0.1683, 0.1645, 0.0137], ["N", 0.335, 0.495, 0.0134], ["N", 0.5019, 0.8288, 0.0139], ["N", 0.5035, 0.3353, 0.0131], ["N", 0.6717, 0.6698, 0.0142], ["N", 0.8396, 0.001, 0.0138], ["N", 0.6706, 0.1618, 0.0134], ["N", 0.8322, 0.494, 0.014], ["N", 0.0049, 0.8342, 0.0131], ["N", 0.0049, 0.3298, 0.0126], ["Ga", 0.1674, 0.6669, 0.0556], ["Ga", 0.333, 0.9991, 0.0557], ["Ga", 0.1665, 0.1665, 0.0554], ["Ga", 0.3337, 0.4992, 0.055], ["Ga", 0.5003, 0.8325, 0.0553], ["Ga", 0.5013, 0.3347, 0.0549], ["Ga", 0.6669, 0.6671, 0.0554], ["Ga", 0.8342, 0.0002, 0.0553], ["Ga", 0.6675, 0.1664, 0.055], ["Ga", 0.8324, 0.4986, 0.0555], ["Ga", 0.0012, 0.8341, 0.0551], ["Ga", 0.0008, 0.3323, 0.0551], ["N", 0.0, 0.5, 0.0692], ["N", 0.1667, 0.8333, 0.0692], ["N", 0.0, 0.0, 0.0692], ["N", 0.1667, 0.3333, 0.0692], ["N", 0.3333, 0.6667, 0.0692], ["N", 0.3333, 0.1667, 0.0692], ["N", 0.5, 0.5, 0.0692], ["N", 0.6667, 0.8333, 0.0692], ["N", 0.5, 0.0, 0.0692], ["N", 0.6667, 0.3333, 0.0692], ["N", 0.8333, 0.6667, 0.0692], ["N", 0.8333, 0.1667, 0.0692], ["Ga", 0.0, 0.5, 0.1111], ["Ga", 0.1667, 0.8333, 0.1111], ["Ga", 0.0, 0.0, 0.1111], ["Ga", 0.1667, 0.3333, 0.1111], ["Ga", 0.3333, 0.6667, 0.1111], ["Ga", 0.3333, 0.1667, 0.1111], ["Ga", 0.5, 0.5, 0.1111], ["Ga", 0.6667, 0.8333, 0.1111], ["Ga", 0.5, 0.0, 0.1111], ["Ga", 0.6667, 0.3333, 0.1111], ["Ga", 0.8333, 0.6667, 0.1111], ["Ga", 0.8333, 0.1667, 0.1111], ["N", 0.1667, 0.6667, 0.1247], ["N", 0.3333, 1.0, 0.1247], ["N", 0.1667, 0.1667, 0.1247], ["N", 0.3333, 0.5, 0.1247], ["N", 0.5, 0.8333, 0.1247], ["N", 0.5, 0.3333, 0.1247], ["N", 0.6667, 0.6667, 0.1247], ["N", 0.8333, 1.0, 0.1247], ["N", 0.6667, 0.1667, 0.1247], ["N", 0.8333, 0.5, 0.1247], ["N", 0.0, 0.8333, 0.1247], ["N", 1.0, 0.3333, 0.1247], ["Ga", 0.1667, 0.6667, 0.1666], ["Ga", 0.3333, 1.0, 0.1666], ["Ga", 0.1667, 0.1667, 0.1666], ["Ga", 0.3333, 0.5, 0.1666], ["Ga", 0.5, 0.8333, 0.1666], ["Ga", 0.5, 0.3333, 0.1666], ["Ga", 0.6667, 0.6667, 0.1666], ["Ga", 0.8333, 1.0, 0.1666], ["Ga", 0.6667, 0.1667, 0.1666], ["Ga", 0.8333, 0.5, 0.1666], ["Ga", 0.0, 0.8333, 0.1666], ["Ga", 1.0, 0.3333, 0.1666], ["N", 0.0, 0.5, 0.1803], ["N", 0.1667, 0.8333, 0.1803], ["N", 0.0, 0.0, 0.1803], ["N", 0.1667, 0.3333, 0.1803], ["N", 0.3333, 0.6667, 0.1803], ["N", 0.3333, 0.1667, 0.1803], ["N", 0.5, 0.5, 0.1803], ["N", 0.6667, 0.8333, 0.1803], ["N", 0.5, 0.0, 0.1803], ["N", 0.6667, 0.3333, 0.1803], ["N", 0.8333, 0.6667, 0.1803], ["N", 0.8333, 0.1667, 0.1803], ["Ga", 0.0, 0.5, 0.2221], ["Ga", 0.1667, 0.8333, 0.2221], ["Ga", 0.0, 0.0, 0.2221], ["Ga", 0.1667, 0.3333, 0.2221], ["Ga", 0.3333, 0.6667, 0.2221], ["Ga", 0.3333, 0.1667, 0.2221], ["Ga", 0.5, 0.5, 0.2221], ["Ga", 0.6667, 0.8333, 0.2221], ["Ga", 0.5, 0.0, 0.2221], ["Ga", 0.6667, 0.3333, 0.2221], ["Ga", 0.8333, 0.6667, 0.2221], ["Ga", 0.8333, 0.1667, 0.2221], ["N", 0.1667, 0.6667, 0.2358], ["N", 0.3333, 1.0, 0.2358], ["N", 0.1667, 0.1667, 0.2358], ["N", 0.3333, 0.5, 0.2358], ["N", 0.5, 0.8333, 0.2358], ["N", 0.5, 0.3333, 0.2358], ["N", 0.6667, 0.6667, 0.2358], ["N", 0.8333, 1.0, 0.2358], ["N", 0.6667, 0.1667, 0.2358], ["N", 0.8333, 0.5, 0.2358], ["N", 0.0, 0.8333, 0.2358], ["N", 1.0, 0.3333, 0.2358], ["H", 0.3333, 1.0, 0.2576], ["H", 0.1667, 0.1667, 0.2576], ["H", 0.3333, 0.5, 0.2576], ["H", 0.5, 0.8333, 0.2576], ["H", 0.6667, 0.6667, 0.2576], ["H", 0.6667, 0.1667, 0.2576], ["H", 0.8333, 0.5, 0.2576], ["H", 0.0, 0.8333, 0.2576], ["H", 1.0, 0.3333, 0.2576], ["O", 0.7887, 0.4324, 0.8757], ["Ge", 0.5633, 0.9418, 0.8967], ["O", 0.7377, 0.7611, 0.684], ["O", 0.6962, 0.4457, 0.7447], ["O", 0.5204, 0.5088, 0.6428], ["O", 0.9268, 0.188, 0.8496], ["O", 0.0484, 0.8655, 0.6711], ["O", 0.6997, 0.8775, 0.9611], ["O", 0.7695, 0.8841, 0.8178], ["O", 0.0571, 0.7341, 0.8694], ["O", 0.4284, 0.2687, 0.8188], ["O", 0.3191, 0.1517, 0.9621], ["Sc", 0.8663, 0.1762, 0.7188], ["Ge", 0.9866, 0.6403, 0.9493], ["Sc", 0.6105, 0.7003, 0.9341], ["O", 0.4935, 0.7741, 0.9121], ["O", 0.4317, 0.9767, 0.9081], ["O", 0.0381, 0.5088, 0.8471], ["Ge", 0.0135, 0.9901, 0.754], ["Ge", 0.1474, 0.8188, 0.8378], ["O", 0.1015, 0.1519, 0.6831], ["Ge", 0.7448, 0.3773, 0.7111], ["O", 0.7735, 0.0549, 0.7813], ["Sc", 0.9373, 0.9428, 0.6901], ["O", 0.7208, 0.0592, 0.9128], ["O", 0.1521, 0.7884, 0.9583], ["Ge", 0.7448, 0.8858, 0.7788], ["Sc", 0.3101, 0.1121, 0.7896], ["Ge", 0.3278, 0.6579, 0.6743], ["O", 0.2138, 0.8411, 0.6377], ["Sc", 0.0872, 0.4715, 0.7049], ["O", 0.0081, 0.8089, 0.8161], ["Ge", 0.5155, 0.3898, 0.7303], ["O", 0.9102, 0.5092, 0.6987], ["O", 0.5112, 0.5642, 0.795], ["O", 0.5809, 0.7906, 0.7629], ["O", 0.3283, 0.0075, 0.6903], ["O", 0.9529, 0.6362, 0.9129], ["O", 0.4942, 0.5379, 0.7317], ["Sc", 0.283, 0.3122, 0.6726], ["O", 0.5779, 0.9605, 0.8583], ["O", 0.9552, 0.0222, 0.6394], ["O", 0.7896, 0.6999, 0.8574], ["O", 0.6952, 0.6068, 0.9085], ["Ge", 0.6804, 0.6588, 0.653], ["O", 0.2241, 0.1286, 0.9095], ["O", 0.979, 0.2995, 0.685], ["O", 0.8175, 0.0419, 0.6823], ["O", 0.0648, 0.349, 0.74], ["O", 0.0078, 0.5326, 0.637], ["Ge", 0.4639, 0.6104, 0.7621], ["Ge", 0.4337, 0.9897, 0.8423], ["O", 0.9915, 0.4895, 0.9613], ["Ge", 0.6473, 0.45, 0.8923], ["O", 0.8542, 0.6629, 0.9628], ["O", 0.7904, 0.2871, 0.739], ["Ge", 0.9807, 0.5437, 0.8813], ["Ge", 0.2863, 0.0662, 0.7215], ["O", 0.5277, 0.5555, 0.9613], ["O", 0.3437, 0.2479, 0.7136], ["O", 0.9938, 0.164, 0.9102], ["Sc", 0.6315, 0.8912, 0.668], ["Sc", 0.0062, 0.6534, 0.6647], ["O", 0.4404, 0.3145, 0.7656], ["Ge", 0.9842, 0.1815, 0.6578], ["O", 0.7054, 0.2115, 0.6903], ["Ge", 0.1198, 0.4493, 0.7715], ["O", 0.8157, 0.2906, 0.8162], ["Ge", 0.8836, 0.8368, 0.8349], ["Ge", 0.6952, 0.1963, 0.6531], ["O", 0.9104, 0.0279, 0.7312], ["Ge", 0.8273, 0.0165, 0.9362], ["Sc", 0.3473, 0.8096, 0.9393], ["O", 0.4613, 0.9768, 0.9627], ["O", 0.2665, 0.0003, 0.8295], ["Sc", 0.8077, 0.4005, 0.7749], ["O", 0.5136, 0.3052, 0.91], ["O", 0.0104, 0.5198, 0.7754], ["O", 0.6413, 0.2838, 0.9608], ["O", 0.8682, 0.8377, 0.7686], ["O", 0.5734, 0.0202, 0.6414], ["O", 0.5496, 0.411, 0.8606], ["O", 0.2936, 0.1397, 0.6421], ["Ge", 0.9881, 0.3514, 0.8305], ["O", 0.2006, 0.2548, 0.8622], ["O", 0.0977, 0.9579, 0.7249], ["Sc", 0.7292, 0.0703, 0.822], ["O", 0.4799, 0.141, 0.8634], ["O", 0.8737, 0.1699, 0.9588], ["O", 0.3479, 0.0422, 0.7533], ["O", 0.6594, 0.3148, 0.6377], ["O", 0.4755, 0.7807, 0.6922], ["O", 0.1297, 0.0934, 0.7794], ["Sc", 0.0257, 0.3443, 0.9358], ["Sc", 0.4876, 0.1523, 0.9388], ["O", 0.9745, 0.9659, 0.8637], ["O", 0.1072, 0.363, 0.8043], ["O", 0.2933, 0.5807, 0.7638], ["O", 0.1485, 0.3111, 0.6394], ["O", 0.2722, 0.4841, 0.687], ["O", 0.1796, 0.6646, 0.6865], ["O", 0.6903, 0.4402, 0.8039], ["O", 0.0151, 0.0206, 0.9583], ["O", 0.8493, 0.2042, 0.6365], ["O", 0.5549, 0.088, 0.8146], ["Ge", 0.178, 0.1534, 0.9435], ["O", 0.322, 0.6546, 0.9613], ["Sc", 0.8857, 0.7715, 0.8941], ["Sc", 0.6289, 0.3012, 0.8383], ["Ge", 0.223, 0.9737, 0.6597], ["O", 0.815, 0.8743, 0.9158], ["O", 0.6623, 0.7944, 0.6349], ["O", 0.8225, 0.6471, 0.6392], ["Sc", 0.3623, 0.2317, 0.8756], ["Ge", 0.0344, 0.1458, 0.8739], ["O", 0.3032, 0.8053, 0.8402], ["Ge", 0.523, 0.4142, 0.7967], ["O", 0.369, 0.6843, 0.6385], ["O", 0.046, 0.4615, 0.9032], ["O", 0.597, 0.3853, 0.6969], ["O", 0.1758, 0.3089, 0.9569]]}, "structure_after_r2scan": {"lattice_angstrom": [[9.567, 5.524, 0.0], [-9.567, 5.524, 0.0], [0.0, 0.0, 46.77]], "sites_fractional": [["Ga", 0.0007, 0.502, 0.6001], ["Ga", 0.1711, 0.8341, 0.5987], ["Ga", 0.994, 0.0048, 0.6013], ["Ga", 0.1643, 0.3326, 0.6001], ["Ga", 0.333, 0.6685, 0.6006], ["Ga", 0.328, 0.1643, 0.6011], ["Ga", 0.5011, 0.5018, 0.6019], ["Ga", 0.6659, 0.8308, 0.5965], ["Ga", 0.5081, 0.0017, 0.6014], ["Ga", 0.666, 0.3354, 0.5988], ["Ga", 0.8349, 0.6647, 0.5988], ["Ga", 0.8348, 0.1701, 0.597], ["N", 0.1689, 0.668, 0.5855], ["N", 0.3408, 0.0042, 0.5874], ["N", 0.1641, 0.1657, 0.5862], ["N", 0.334, 0.5003, 0.5878], ["N", 0.4997, 0.8348, 0.586], ["N", 0.495, 0.3327, 0.5876], ["N", 0.6667, 0.6626, 0.5853], ["N", 0.8298, 0.0009, 0.5847], ["N", 0.6667, 0.1682, 0.5854], ["N", 0.8329, 0.4995, 0.5853], ["N", 0.0014, 0.838, 0.5877], ["N", 0.0024, 0.3369, 0.5855], ["Ga", 0.1671, 0.6665, 0.5443], ["Ga", 0.3354, 0.0014, 0.545], ["Ga", 0.1662, 0.1664, 0.5447], ["Ga", 0.3337, 0.5001, 0.5453], ["Ga", 0.4992, 0.8339, 0.5444], ["Ga", 0.4988, 0.3334, 0.5451], ["Ga", 0.6663, 0.665, 0.544], ["Ga", 0.8335, 0.0003, 0.5436], ["Ga", 0.6661, 0.1664, 0.5441], ["Ga", 0.8336, 0.4999, 0.5441], ["Ga", 0.0001, 0.8346, 0.545], ["Ga", 0.0011, 0.3347, 0.5441], ["N", 0.0, 0.5, 0.5307], ["N", 0.1667, 0.8333, 0.5307], ["N", 0.0, 0.0, 0.5307], ["N", 0.1667, 0.3333, 0.5307], ["N", 0.3333, 0.6667, 0.5307], ["N", 0.3333, 0.1667, 0.5307], ["N", 0.5, 0.5, 0.5307], ["N", 0.6667, 0.8333, 0.5307], ["N", 0.5, 0.0, 0.5307], ["N", 0.6667, 0.3333, 0.5307], ["N", 0.8333, 0.6667, 0.5307], ["N", 0.8333, 0.1667, 0.5307], ["Ga", 0.0, 0.5, 0.4888], ["Ga", 0.1667, 0.8333, 0.4888], ["Ga", 0.0, 0.0, 0.4888], ["Ga", 0.1667, 0.3333, 0.4888], ["Ga", 0.3333, 0.6667, 0.4888], ["Ga", 0.3333, 0.1667, 0.4888], ["Ga", 0.5, 0.5, 0.4888], ["Ga", 0.6667, 0.8333, 0.4888], ["Ga", 0.5, 0.0, 0.4888], ["Ga", 0.6667, 0.3333, 0.4888], ["Ga", 0.8333, 0.6667, 0.4888], ["Ga", 0.8333, 0.1667, 0.4888], ["N", 0.1667, 0.6667, 0.4752], ["N", 0.3333, 1.0, 0.4752], ["N", 0.1667, 0.1667, 0.4752], ["N", 0.3333, 0.5, 0.4752], ["N", 0.5, 0.8333, 0.4752], ["N", 0.5, 0.3333, 0.4752], ["N", 0.6667, 0.6667, 0.4752], ["N", 0.8333, 1.0, 0.4752], ["N", 0.6667, 0.1667, 0.4752], ["N", 0.8333, 0.5, 0.4752], ["N", 0.0, 0.8333, 0.4752], ["N", 1.0, 0.3333, 0.4752], ["Ga", 0.1667, 0.6667, 0.4333], ["Ga", 0.3333, 1.0, 0.4333], ["Ga", 0.1667, 0.1667, 0.4333], ["Ga", 0.3333, 0.5, 0.4333], ["Ga", 0.5, 0.8333, 0.4333], ["Ga", 0.5, 0.3333, 0.4333], ["Ga", 0.6667, 0.6667, 0.4333], ["Ga", 0.8333, 1.0, 0.4333], ["Ga", 0.6667, 0.1667, 0.4333], ["Ga", 0.8333, 0.5, 0.4333], ["Ga", 0.0, 0.8333, 0.4333], ["Ga", 1.0, 0.3333, 0.4333], ["N", 0.0, 0.5, 0.4196], ["N", 0.1667, 0.8333, 0.4196], ["N", 0.0, 0.0, 0.4196], ["N", 0.1667, 0.3333, 0.4196], ["N", 0.3333, 0.6667, 0.4196], ["N", 0.3333, 0.1667, 0.4196], ["N", 0.5, 0.5, 0.4196], ["N", 0.6667, 0.8333, 0.4196], ["N", 0.5, 0.0, 0.4196], ["N", 0.6667, 0.3333, 0.4196], ["N", 0.8333, 0.6667, 0.4196], ["N", 0.8333, 0.1667, 0.4196], ["Ga", 0.0, 0.5, 0.3778], ["Ga", 0.1667, 0.8333, 0.3778], ["Ga", 0.0, 0.0, 0.3778], ["Ga", 0.1667, 0.3333, 0.3778], ["Ga", 0.3333, 0.6667, 0.3778], ["Ga", 0.3333, 0.1667, 0.3778], ["Ga", 0.5, 0.5, 0.3778], ["Ga", 0.6667, 0.8333, 0.3778], ["Ga", 0.5, 0.0, 0.3778], ["Ga", 0.6667, 0.3333, 0.3778], ["Ga", 0.8333, 0.6667, 0.3778], ["Ga", 0.8333, 0.1667, 0.3778], ["N", 0.1667, 0.6667, 0.3641], ["N", 0.3333, 1.0, 0.3641], ["N", 0.1667, 0.1667, 0.3641], ["N", 0.3333, 0.5, 0.3641], ["N", 0.5, 0.8333, 0.3641], ["N", 0.5, 0.3333, 0.3641], ["N", 0.6667, 0.6667, 0.3641], ["N", 0.8333, 1.0, 0.3641], ["N", 0.6667, 0.1667, 0.3641], ["N", 0.8333, 0.5, 0.3641], ["N", 0.0, 0.8333, 0.3641], ["N", 1.0, 0.3333, 0.3641], ["H", 0.3333, 1.0, 0.3423], ["H", 0.1667, 0.1667, 0.3423], ["H", 0.3333, 0.5, 0.3423], ["H", 0.5, 0.8333, 0.3423], ["H", 0.6667, 0.6667, 0.3423], ["H", 0.6667, 0.1667, 0.3423], ["H", 0.8333, 0.5, 0.3423], ["H", 0.0, 0.8333, 0.3423], ["H", 1.0, 0.3333, 0.3423], ["Ga", 0.9983, 0.4967, 0.0022], ["Ga", 0.165, 0.8295, 0.0], ["Ga", 0.0026, 0.9994, 0.9996], ["Ga", 0.1692, 0.3314, 0.9988], ["Ga", 0.3367, 0.6644, 0.9989], ["Ga", 0.3347, 0.1672, 0.0016], ["Ga", 0.5021, 0.5028, 0.9989], ["Ga", 0.6679, 0.839, 0.0009], ["Ga", 0.4969, 0.9962, 0.0003], ["Ga", 0.6652, 0.3297, 0.9983], ["Ga", 0.8301, 0.6658, 0.003], ["Ga", 0.8326, 0.1632, 0.9993], ["N", 0.1679, 0.6644, 0.0135], ["N", 0.3294, 0.9971, 0.014], ["N", 0.1673, 0.1672, 0.0139], ["N", 0.331, 0.4967, 0.0132], ["N", 0.4987, 0.8321, 0.0144], ["N", 0.5018, 0.3354, 0.0134], ["N", 0.6669, 0.6715, 0.0144], ["N", 0.838, 0.0017, 0.0137], ["N", 0.6668, 0.1625, 0.0132], ["N", 0.8305, 0.4954, 0.0143], ["N", 0.0025, 0.8342, 0.014], ["N", 0.001, 0.3301, 0.0126], ["Ga", 0.1678, 0.667, 0.0553], ["Ga", 0.3327, 0.9994, 0.0556], ["Ga", 0.1667, 0.1671, 0.0554], ["Ga", 0.333, 0.4995, 0.0549], ["Ga", 0.4996, 0.8331, 0.0555], ["Ga", 0.5009, 0.3345, 0.0551], ["Ga", 0.666, 0.6673, 0.0557], ["Ga", 0.8341, 0.0002, 0.0554], ["Ga", 0.6667, 0.1662, 0.055], ["Ga", 0.8321, 0.4985, 0.0558], ["Ga", 0.0011, 0.8343, 0.0556], ["Ga", 0.0005, 0.3323, 0.0552], ["N", 0.0, 0.5, 0.0692], ["N", 0.1667, 0.8333, 0.0692], ["N", 0.0, 0.0, 0.0692], ["N", 0.1667, 0.3333, 0.0692], ["N", 0.3333, 0.6667, 0.0692], ["N", 0.3333, 0.1667, 0.0692], ["N", 0.5, 0.5, 0.0692], ["N", 0.6667, 0.8333, 0.0692], ["N", 0.5, 0.0, 0.0692], ["N", 0.6667, 0.3333, 0.0692], ["N", 0.8333, 0.6667, 0.0692], ["N", 0.8333, 0.1667, 0.0692], ["Ga", 0.0, 0.5, 0.1111], ["Ga", 0.1667, 0.8333, 0.1111], ["Ga", 0.0, 0.0, 0.1111], ["Ga", 0.1667, 0.3333, 0.1111], ["Ga", 0.3333, 0.6667, 0.1111], ["Ga", 0.3333, 0.1667, 0.1111], ["Ga", 0.5, 0.5, 0.1111], ["Ga", 0.6667, 0.8333, 0.1111], ["Ga", 0.5, 0.0, 0.1111], ["Ga", 0.6667, 0.3333, 0.1111], ["Ga", 0.8333, 0.6667, 0.1111], ["Ga", 0.8333, 0.1667, 0.1111], ["N", 0.1667, 0.6667, 0.1247], ["N", 0.3333, 1.0, 0.1247], ["N", 0.1667, 0.1667, 0.1247], ["N", 0.3333, 0.5, 0.1247], ["N", 0.5, 0.8333, 0.1247], ["N", 0.5, 0.3333, 0.1247], ["N", 0.6667, 0.6667, 0.1247], ["N", 0.8333, 1.0, 0.1247], ["N", 0.6667, 0.1667, 0.1247], ["N", 0.8333, 0.5, 0.1247], ["N", 0.0, 0.8333, 0.1247], ["N", 1.0, 0.3333, 0.1247], ["Ga", 0.1667, 0.6667, 0.1666], ["Ga", 0.3333, 1.0, 0.1666], ["Ga", 0.1667, 0.1667, 0.1666], ["Ga", 0.3333, 0.5, 0.1666], ["Ga", 0.5, 0.8333, 0.1666], ["Ga", 0.5, 0.3333, 0.1666], ["Ga", 0.6667, 0.6667, 0.1666], ["Ga", 0.8333, 1.0, 0.1666], ["Ga", 0.6667, 0.1667, 0.1666], ["Ga", 0.8333, 0.5, 0.1666], ["Ga", 0.0, 0.8333, 0.1666], ["Ga", 1.0, 0.3333, 0.1666], ["N", 0.0, 0.5, 0.1803], ["N", 0.1667, 0.8333, 0.1803], ["N", 0.0, 0.0, 0.1803], ["N", 0.1667, 0.3333, 0.1803], ["N", 0.3333, 0.6667, 0.1803], ["N", 0.3333, 0.1667, 0.1803], ["N", 0.5, 0.5, 0.1803], ["N", 0.6667, 0.8333, 0.1803], ["N", 0.5, 0.0, 0.1803], ["N", 0.6667, 0.3333, 0.1803], ["N", 0.8333, 0.6667, 0.1803], ["N", 0.8333, 0.1667, 0.1803], ["Ga", 0.0, 0.5, 0.2221], ["Ga", 0.1667, 0.8333, 0.2221], ["Ga", 0.0, 0.0, 0.2221], ["Ga", 0.1667, 0.3333, 0.2221], ["Ga", 0.3333, 0.6667, 0.2221], ["Ga", 0.3333, 0.1667, 0.2221], ["Ga", 0.5, 0.5, 0.2221], ["Ga", 0.6667, 0.8333, 0.2221], ["Ga", 0.5, 0.0, 0.2221], ["Ga", 0.6667, 0.3333, 0.2221], ["Ga", 0.8333, 0.6667, 0.2221], ["Ga", 0.8333, 0.1667, 0.2221], ["N", 0.1667, 0.6667, 0.2358], ["N", 0.3333, 1.0, 0.2358], ["N", 0.1667, 0.1667, 0.2358], ["N", 0.3333, 0.5, 0.2358], ["N", 0.5, 0.8333, 0.2358], ["N", 0.5, 0.3333, 0.2358], ["N", 0.6667, 0.6667, 0.2358], ["N", 0.8333, 1.0, 0.2358], ["N", 0.6667, 0.1667, 0.2358], ["N", 0.8333, 0.5, 0.2358], ["N", 0.0, 0.8333, 0.2358], ["N", 1.0, 0.3333, 0.2358], ["H", 0.3333, 1.0, 0.2576], ["H", 0.1667, 0.1667, 0.2576], ["H", 0.3333, 0.5, 0.2576], ["H", 0.5, 0.8333, 0.2576], ["H", 0.6667, 0.6667, 0.2576], ["H", 0.6667, 0.1667, 0.2576], ["H", 0.8333, 0.5, 0.2576], ["H", 0.0, 0.8333, 0.2576], ["H", 1.0, 0.3333, 0.2576], ["O", 0.7549, 0.447, 0.8782], ["Ge", 0.5288, 0.9442, 0.8944], ["O", 0.7327, 0.7612, 0.6848], ["O", 0.6966, 0.4796, 0.7418], ["O", 0.5194, 0.5138, 0.6428], ["O", 0.8942, 0.1931, 0.848], ["O", 0.0369, 0.8691, 0.6727], ["O", 0.6667, 0.8823, 0.9621], ["O", 0.7421, 0.889, 0.8182], ["O", 0.0291, 0.7371, 0.8727], ["O", 0.4157, 0.2699, 0.8184], ["O", 0.3213, 0.1625, 0.9617], ["Sc", 0.8558, 0.187, 0.7201], ["Ge", 0.9707, 0.6378, 0.9501], ["Sc", 0.5551, 0.6968, 0.9377], ["O", 0.4623, 0.7784, 0.9093], ["O", 0.3964, 0.9772, 0.9063], ["O", 0.9874, 0.5063, 0.8473], ["Ge", 0.0203, 0.008, 0.7565], ["Ge", 0.1219, 0.8437, 0.8439], ["O", 0.099, 0.1497, 0.6827], ["Ge", 0.7376, 0.3855, 0.7106], ["O", 0.7429, 0.0567, 0.7803], ["Sc", 0.9326, 0.9476, 0.6936], ["O", 0.6747, 0.0669, 0.914], ["O", 0.1413, 0.7819, 0.9588], ["Ge", 0.7314, 0.8936, 0.7794], ["Sc", 0.3452, 0.1144, 0.7859], ["Ge", 0.3248, 0.6668, 0.6741], ["O", 0.1934, 0.8415, 0.6378], ["Sc", 0.0815, 0.4775, 0.703], ["O", 0.9967, 0.8438, 0.8203], ["Ge", 0.5083, 0.3992, 0.7297], ["O", 0.9034, 0.5121, 0.6975], ["O", 0.4473, 0.543, 0.7952], ["O", 0.5687, 0.7871, 0.7638], ["O", 0.3181, 0.0178, 0.6883], ["O", 0.9192, 0.6329, 0.9149], ["O", 0.468, 0.5347, 0.7328], ["Sc", 0.2785, 0.3179, 0.6722], ["O", 0.5406, 0.9562, 0.8562], ["O", 0.9522, 0.0267, 0.6384], ["O", 0.7647, 0.7073, 0.859], ["O", 0.6555, 0.6147, 0.9106], ["Ge", 0.68, 0.664, 0.6532], ["O", 0.195, 0.1323, 0.9095], ["O", 0.9771, 0.2972, 0.6857], ["O", 0.813, 0.0417, 0.6843], ["O", 0.0433, 0.3668, 0.7402], ["O", 0.006, 0.5328, 0.6376], ["Ge", 0.4354, 0.6129, 0.762], ["Ge", 0.4068, 0.0052, 0.8439], ["O", 0.9853, 0.491, 0.9615], ["Ge", 0.6068, 0.4563, 0.8951], ["O", 0.8445, 0.6663, 0.9645], ["O", 0.7676, 0.2952, 0.7401], ["Ge", 0.9485, 0.5476, 0.8828], ["Ge", 0.2803, 0.0759, 0.7198], ["O", 0.5155, 0.5455, 0.962], ["O", 0.3316, 0.2576, 0.714], ["O", 0.955, 0.1718, 0.9084], ["Sc", 0.6288, 0.8945, 0.6683], ["Sc", 0.003, 0.6603, 0.6638], ["O", 0.4525, 0.3152, 0.7649], ["Ge", 0.9816, 0.1809, 0.6581], ["O", 0.705, 0.2187, 0.6902], ["Ge", 0.0951, 0.47, 0.7713], ["O", 0.775, 0.2936, 0.8148], ["Ge", 0.8562, 0.8497, 0.8376], ["Ge", 0.6934, 0.1993, 0.6532], ["O", 0.9248, 0.0589, 0.7342], ["Ge", 0.7795, 0.0185, 0.9355], ["Sc", 0.331, 0.8181, 0.939], ["O", 0.4511, 0.9832, 0.9622], ["O", 0.2449, 0.0241, 0.8519], ["Sc", 0.7836, 0.4242, 0.7741], ["O", 0.4825, 0.3018, 0.911], ["O", 0.9856, 0.5391, 0.7755], ["O", 0.6427, 0.2934, 0.9605], ["O", 0.8659, 0.8603, 0.7703], ["O", 0.5715, 0.0229, 0.6416], ["O", 0.5118, 0.4205, 0.8629], ["O", 0.2853, 0.1436, 0.641], ["Ge", 0.949, 0.3546, 0.8295], ["O", 0.1729, 0.2602, 0.8625], ["O", 0.0936, 0.9664, 0.7262], ["Sc", 0.6813, 0.0751, 0.8188], ["O", 0.5042, 0.1706, 0.8616], ["O", 0.8557, 0.1683, 0.9587], ["O", 0.3646, 0.0536, 0.7482], ["O", 0.6581, 0.3181, 0.6377], ["O", 0.4721, 0.7853, 0.6927], ["O", 0.1541, 0.0909, 0.7802], ["Sc", 0.0077, 0.342, 0.9344], ["Sc", 0.4891, 0.1615, 0.9386], ["O", 0.9384, 0.9746, 0.8661], ["O", 0.0712, 0.3742, 0.8032], ["O", 0.2698, 0.5975, 0.762], ["O", 0.1449, 0.3136, 0.6395], ["O", 0.2674, 0.4911, 0.6858], ["O", 0.1764, 0.6734, 0.6861], ["O", 0.6717, 0.4721, 0.8039], ["O", 0.0202, 0.0151, 0.96], ["O", 0.8461, 0.2038, 0.637], ["O", 0.4889, 0.0625, 0.8093], ["Ge", 0.1714, 0.1546, 0.9449], ["O", 0.3564, 0.6795, 0.96], ["Sc", 0.8477, 0.772, 0.8975], ["Sc", 0.6221, 0.3469, 0.8412], ["Ge", 0.2064, 0.9789, 0.659], ["O", 0.7783, 0.8825, 0.9163], ["O", 0.6636, 0.7998, 0.6351], ["O", 0.8212, 0.6513, 0.639], ["Sc", 0.3254, 0.2193, 0.8752], ["Ge", 0.0034, 0.1563, 0.8731], ["O", 0.2666, 0.828, 0.8336], ["Ge", 0.4955, 0.4176, 0.7969], ["O", 0.3693, 0.6996, 0.6386], ["O", 0.0214, 0.4673, 0.9033], ["O", 0.5815, 0.3776, 0.6969], ["O", 0.1593, 0.3077, 0.957]]}, "definitions": "The barrier for holes is the channel's valence edge less the insulator's, and that for electrons is the insulator's conduction edge less the channel's. By our own rule, the glass's valence edge passes over one filled level for every 20 anions, which in oxides usually puts it 0.2 to 0.7 eV under the highest, and with nitrogen can put it further. Its conduction edge passes over up to as many empty levels that are spread over fewer than ten atoms.", "run_times": ["r²SCAN and HSE06 on the channel's crystal (4 atoms): 11 s on 16 vCPUs (Intel Xeon).", "melt, quench and vibrations of the glass with PET-MAD, 6 runs (112 atoms): 1,187 to 1,273 s each on 4 vCPUs (Intel Xeon).", "r²SCAN relaxation of the glass in the DFT code, 6 runs (112 atoms): 120 to 561 s each on 16 vCPUs (AMD EPYC).", "levels of the glass in the DFT code, once with HSE06 and twice with dielectric-dependent PBE0, 6 runs (112 atoms): 342 to 912 s each on 16 vCPUs (AMD EPYC, Intel Xeon).", "melt and quench of the insulator on the channel with PET-MAD, 10 runs (289 atoms): 806 to 1,917 s each on 16 vCPUs (AMD EPYC, Intel Xeon).", "r²SCAN relaxation of the stack in the DFT code, 10 runs (379 atoms): 399 to 1,621 s each on 16 vCPUs (AMD EPYC, Intel Xeon)."]}